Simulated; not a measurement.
{"formula": "Ag8MnSe6", "space_group": "Pmn2_1", "property": "relaxed structure and formation energy", "method": {"name": "r²SCAN", "program": "dft", "known_error": "On magnetic metals in our tests, it missed measured formation enthalpies by 0.08 eV per atom and volumes by 2% on average. Its competing phases and elements may have used any of our builds. Put on one zero, their energies agreed within 0.13 meV per atom in nine of ten, but about one magnetic run in fifty ended in another state."}, "notes": ["A learned potential took the relaxation's first steps, and DFT finished it. No distortion of lower symmetry was looked for, except any that an order of spins or orbitals brings, so the crystal may be unstable against one.", "The hull is built from a list of measured and predicted phases of these elements, in the same method. Most of those were relaxed by a learned potential and then loosely by DFT, which in a few left the potential's cell as it was.", "In our tests the cohesive energies of 22 transition metals missed by 0.4 eV per atom on average, and a compound carries its elements' errors in proportion.", "The states at the Fermi level are averaged over about 0.1 eV.", "A label such as Ag1 counts that element's sites, in the structure's order.", "The formation energy is relative to fcc Ag, antiferromagnetic δ-Mn (lower in r²SCAN than its usual form) and trigonal Se.", "Our list of phases has no other structure of this formula, so none was compared.", "r²SCAN can give a metal moments that are too large, or that the real one lacks, and can choose the wrong order."], "structure": {"cell": {"a": 7.894, "b": 7.754, "c": 10.898}, "sites": [["Ag", "2a", 0, 0.1388, 0], ["Ag", "2a", 0, 0.1816, 0.4449], ["Ag", "4b", 0.1893, 0.0107, 0.2464], ["Ag", "4b", 0.2017, 0.6321, 0.8446], ["Ag", "4b", 0.2478, 0.6642, 0.1183], ["Mn", "2a", 0, 0.7746, 0.4857], ["Se", "2a", 0, 0.2971, 0.2232], ["Se", "2a", 0, 0.5478, 0.6371], ["Se", "2a", 0, 0.7971, 1.0004], ["Se", "2a", 0, 0.999, 0.637], ["Se", "4b", 0.2498, 0.7226, 0.3698]], "relaxed_in": "r²SCAN", "before_relaxation": {"source": "a calculated one from the Alexandria database", "space_group": "Pmn2_1", "cell": {"a": 7.972, "b": 7.76, "c": 10.953}, "sites": [["Ag", "2a", 0, 0.1322, 0], ["Ag", "2a", 0, 0.1901, 0.4431], ["Ag", "4b", 0.1892, 0.014, 0.243], ["Ag", "4b", 0.2, 0.6253, 0.8359], ["Ag", "4b", 0.244, 0.6616, 0.1189], ["Mn", "2a", 0, 0.7814, 0.4805], ["Se", "2a", 0, 0.302, 0.2184], ["Se", "2a", 0, 0.5501, 0.6249], ["Se", "2a", 0, 0.7894, 0.9936], ["Se", "2a", 0, 0.9987, 0.6328], ["Se", "4b", 0.248, 0.7286, 0.3698]]}}, "values": {"formation_energy_eV_per_atom": -0.209, "energy_above_hull_meV_per_atom": 32, "cohesive_energy_eV_per_atom": 2.97, "band_gap_eV": 0.0, "states_at_fermi_level_per_eV_per_atom": 0.14, "unenhanced_sommerfeld_coefficient_mJ_per_K2_per_mol_of_atoms": 0.34, "density_g_per_cm3": 6.93, "volume_Å3_per_atom": 22.24, "magnetic_order": "ferromagnetic", "kind_of_order_is_decided_in_this_method": true, "net_moment_μB_per_formula_unit": 3.0, "dimensions_of_bonding": 3, "is_polar": true, "nearest_neighbours_Å": {"Mn–Se": 2.38, "Ag–Se": 2.53}, "neighbours": {"Ag1": "4 Se (1 at 2.65, 2 at 2.66 and 1 at 2.72 Å) and 2 Ag at 3.23 Å [AgSe₄ tetrahedron, angles 96 to 117°]", "Ag2": "2 Se at 2.53 and 2.58 Å (166° apart), 6 Ag (2 at 2.94, 2 at 2.97 and 2 at 2.99 Å) and 1 Mn at 3.19 Å", "Ag3": "3 Se (1 at 2.65, 1 at 2.69 and 1 at 2.73 Å) and 5 Ag at 2.94 to 3.23 Å [1 more Se at 3.49 Å]", "Ag4": "4 Se at 2.66 to 2.84 Å and 4 Ag at 2.97 to 3.18 Å", "Ag5": "4 Se (3 at 2.56 to 2.78 and 1 at 3.29 Å) and 3 Ag (1 at 2.99, 1 at 3.01 and 1 at 3.06 Å) [AgSe₄, with angles of 79 to 152°; 1 more Se at 3.64 Å]", "Mn": "4 Se (2 at 2.38, 1 at 2.40 and 1 at 2.41 Å) and 1 Ag at 3.19 Å [MnSe₄, with angles of 93, 104, 112 and 119°]", "Se1": "6 Ag at 2.58 to 2.76 Å", "Se2 and Se5": "1 Mn at 2.38 to 2.41 Å and 4 Ag at 2.59 to 2.84 Å", "Se3": "5 Ag (2 at 2.56, 1 at 2.65 and 2 at 2.66 Å)", "Se4": "1 Mn at 2.40 Å and 5 Ag (1 at 2.53, 2 at 2.73 and 2 at 3.29 Å)"}, "lowest_mixture_of_other_formulas": [{"formula": "Ag2Se", "space_group": "P2_12_12_1", "share_of_atoms": 0.8, "formation_energy_eV_per_atom": -0.132, "structure_is_from": "the Materials Project"}, {"formula": "MnSe2", "space_group": "P-3m1", "share_of_atoms": 0.2, "formation_energy_eV_per_atom": -0.675, "structure_is_by_analogy": true}], "energy_above_that_mixture_meV_per_atom": 32}, "notes_on_the_results": {"notes": ["Through its 2 to 4 Se, each Ag shares edges with 0 to 3 Ag, and corners with 8 to 15 Ag (Ag–Se–Ag 60 to 144°) and 1 to 3 Mn. Through its 4 Se, Mn shares corners with 17 Ag.", "The MnSe₂ in the mixture lies 46 meV per atom below a measured form, which is in space group Pa-3 (COD 1010097).", "It has no gap, as the valence and conduction bands overlap, by at least 0.21 eV."]}, "run_times": {"relaxation_and_ground_state": ["The learned potential PET-OMat, first guess at the structure, which DFT may not use (30 atoms): 13 s on 4 vCPUs (AMD EPYC).", "r²SCAN single point, 13 runs (spin-polarised): from 24 s (30 atoms, 3×3×3 k-mesh) to 6.9 min (120 atoms, 24 k-points, light settings) on 16 vCPUs, summing to 21 min.", "r²SCAN relaxation, 2 runs (spin-polarised, 7 steps): 2.9 min (30 atoms, 72 k-points) and 4.8 min (60 atoms, 36 k-points) on 16 vCPUs (AMD EPYC).", "r²SCAN single point with band energies, 4 runs (30 atoms, 150 k-points, spin-polarised): from 84 s (bands at 15 k-points) to 2.3 min (bands at 92 k-points) on 16 vCPUs (AMD EPYC), summing to 6.9 min.", "Together these used 9.6 vCPU-hours."]}}